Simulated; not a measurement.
{"formula": "SnSiSe3", "space_group": "P2_1/c", "property": "relaxed structure and formation energy", "method": {"name": "r²SCAN+rVV10", "program": "dft", "known_error": "On layered crystals in our tests, it missed measured formation enthalpies by 0.08 eV per atom and volumes by 1.9% on average. Its competing phases and elements may have used any of our builds. Put on one zero, their energies agreed within 0.13 meV per atom in nine of ten, but about one magnetic run in fifty ended in another state."}, "notes": ["A learned potential took the relaxation's first steps, and DFT finished it. No distortion of lower symmetry was looked for, except any that an order of spins or orbitals brings, so the crystal may be unstable against one.", "The values with spin–orbit coupling rest on a further run, with no atom moved. All the others leave it out.", "The hull is built from a list of measured and predicted phases of these elements, in the same method. Most of those were relaxed by a learned potential and then loosely by DFT, which in a few left the potential's cell as it was.", "A label such as Se1 counts that element's sites, in the structure's order.", "The formation energy is relative to grey Sn, diamond Si and trigonal Se.", "Our list of phases has no other structure of this formula, so none was compared.", "The gap in r²SCAN+rVV10 is typically 20 to 30% too narrow, by our tests."], "values": {"formation_energy_eV_per_atom": -0.484, "energy_above_hull_meV_per_atom": 10, "cohesive_energy_eV_per_atom": 3.76, "band_gap_eV": 1.85, "gap_is_direct": true, "least_direct_gap_eV": 1.85, "density_g_per_cm3": 4.63, "volume_Å3_per_atom": 27.54, "magnetic_order": "none", "formation_energy_with_spin_orbit_eV_per_atom": -0.478, "band_gap_with_spin_orbit_eV": 1.81, "least_direct_gap_with_spin_orbit_eV": 1.81, "dimensions_of_bonding": 2, "is_polar": false, "nearest_neighbours_Å": {"Si–Se": 2.25, "Sn–Se": 2.74}, "neighbours": {"Sn": "5 Se at 2.74 to 3.28 Å [2 more Se at 3.74 to 3.80 Å]", "Si": "4 Se at 2.25 to 2.32 Å [SiSe₄ tetrahedron, angles 100 to 121°]", "Se1": "1 Si at 2.25 Å and 3 Sn (1 at 2.85, 1 at 3.11 and 1 at 3.28 Å)", "Se2": "1 Si at 2.27 Å and 2 Sn at 2.74 and 2.94 Å", "Se3": "2 Si at 2.30 and 2.32 Å (102° apart)"}, "shortest_distances_of_other_pairs_Å": {"Si–Si": 3.58, "Sn–Si": 3.74}, "lowest_mixture_of_other_formulas": [{"formula": "SiSe2", "space_group": "P2_1/c", "share_of_atoms": 0.6, "formation_energy_eV_per_atom": -0.504, "structure_is_by_analogy": true}, {"formula": "SnSe", "space_group": "Pnma", "share_of_atoms": 0.4, "formation_energy_eV_per_atom": -0.478, "structure_is_from": "the Materials Project"}], "energy_above_that_mixture_meV_per_atom": 10}, "structure": {"cell": {"a": 7.502, "b": 10.893, "c": 7.007, "beta": 105.83}, "sites": [["Sn", "4e", 0.1307, 0.0617, 0.2821], ["Si", "4e", 0.3125, 0.7151, 0.4887], ["Se", "4e", 0.0481, 0.6756, 0.9072], ["Se", "4e", 0.23, 0.5156, 0.4224], ["Se", "4e", 0.5102, 0.7237, 0.8065]], "relaxed_in": "r²SCAN+rVV10", "before_relaxation": {"source": "a calculated one from the Alexandria database", "space_group": "P2_1/c", "cell": {"a": 7.893, "b": 11.09, "c": 7.095, "beta": 105.44}, "sites": [["Sn", "4e", 0.1216, 0.0635, 0.279], ["Si", "4e", 0.3011, 0.7173, 0.4838], ["Se", "4e", 0.0485, 0.6727, 0.9041], ["Se", "4e", 0.2222, 0.5184, 0.4251], ["Se", "4e", 0.492, 0.7292, 0.7978]]}}, "notes_on_the_results": {"notes": ["Through its 5 Se, Sn shares edges with 2 Sn and 1 Si, and corners with 4 Sn (Sn–Se–Sn 115 to 140°) and 3 Si. Through its 4 Se, Si shares an edge with 1 Sn, and corners with 3 Sn and 2 Si (Si–Se–Si 102°).", "The strongest bonds, judged by their lengths, form layers, and the shortest contact between those is Sn–Se at 3.74 Å.", "The SiSe₂ in the mixture lies 15 meV per atom below a measured form, which is in space group Ibam (COD 2107125).", "No moments survive from a start with parallel spins.", "The band gap is direct, at the zone-boundary point k = (0.5, 0, 0). The valence bands are as high at a point near k = (0.42, 0, −0.08), to within 0.01 eV. The conduction bands are as low at a point near k = (0.2, 0, 0.03), to within 0.01 eV. Here k is in the reciprocal axes of the conventional cell."]}, "run_times": {"relaxation_and_ground_state": ["The learned potential PET-MAD, first guess at the structure, which DFT may not use (20 atoms): 17 s on 4 vCPUs (AMD EPYC).", "r²SCAN+rVV10 single point (20 atoms, 20 k-points, spin-polarised): 11 s on 16 vCPUs (AMD EPYC).", "r²SCAN+rVV10 single point (20 atoms, 12 k-points): 18 s on 4 vCPUs (AMD EPYC).", "r²SCAN+rVV10 relaxation, 2 runs (20 atoms): 22 s (90 k-points, 2 steps) and 23 s (20 k-points, 11 steps) on 16 vCPUs (AMD EPYC).", "r²SCAN+rVV10 single point with band energies, 4 runs (20 atoms, 20 k-points): from 9 s (bands at 16 k-points) to 22 s (bands at 62 k-points) on 16 vCPUs (AMD EPYC), summing to 58 s.", "r²SCAN+rVV10+SOC single point with band energies (20 atoms, 12 k-points, bands at 14 k-points): 26 s on 16 vCPUs (AMD EPYC).", "Together these used 40 vCPU-minutes."]}}